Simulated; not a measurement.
{"formula": "Pu3Zn22", "space_group": "I4_1/amd", "property": "orbital make-up of the electronic states", "method": {"name": "r²SCAN, with Löwdin's projections of the states", "program": "our DFT code", "known_error": "In our tests on 61 crystals, our DFT code and VASP agreed within 0.05 eV on a centre and 1 point on a share nine times in ten, but another choice of orbitals often changes a share by 10 to 60% of itself, and typically moves a centre by 0.1 eV, or by 0.3 for an early metal's d and 0.7 for a metal's p."}, "notes": ["Our DFT code projects the states on free atoms' orbitals, made orthogonal by Löwdin's method, and our own script averages over energy, so counts and shares are approximate.", "A shell's centre is the mean energy of the middle 80% of its filled states, over all its element's atoms, and its marks are the means around their 10% and 90% points. Its count includes its share of the bonds, so a formally empty shell has one too.", "In our tests against measurement (in arXiv:1505.05245 and arXiv:2007.11150), r²SCAN put the d states of Zn and Cd 1.6 to 3.2 eV too high.", "Energies are from the Fermi level, and states are counted down to −12 eV, or −17 for Pu 6d and Zn 3d. A shell may have gaps between its marks, so its centre is a mean and needn't be a level. Weight in a distant band can pull a mark far out, and the centre too.", "In reality the 5f states of Pu are much changed by spin–orbit coupling and by correlation, which are left out, so their figures are only a rough guide.", "Densities of states are of both spins, and are converged to about 5%, except beside narrow peaks and in dips. Those at the Fermi level are averaged over about 0.1 eV, so beside a steep edge they take in its tail.", "The rest of the states lies in shells that aren't named, such as most elements' outer s, or in no orbital, as between the atoms. Most metals' empty p shells aren't projected on, so their neighbours' counts and shares take in part of that weight.", "The d shell of Pu is wide enough to take in part of the neighbours' states, so its weight in the filled states and at the Fermi level can be too high.", "The remaining notes are on the crystal's structure and ground state.", "A partly filled 5f shell has several states in r²SCAN, and a calculation can end in one that is up to 0.1 eV per atom above the lowest, with another gap and another ranking of the magnetic orders. In our tests, r²SCAN's volumes for metals with moments on plutonium ran from 6% too small to 10% too large.", "The ground state's moments on plutonium are the spins alone, without the orbital moments that spin–orbit coupling brings. The real moments on plutonium, and their order, may be quite different, and in many such metals they vanish.", "Spin–orbit coupling, which is left out, splits the 5f bands of plutonium, and DFT can miss strong correlation in them, so the real states at the Fermi level may be quite different.", "r²SCAN can give a metal moments that are too large, or that the real one lacks, and can choose the wrong order."], "values": {"filled_shells": {"Pu 6d": {"electrons_per_atom": 3.8, "centre_eV": -2.6, "lower_mark_eV": -7.5, "upper_mark_eV": -0.5}, "Pu 5f": {"electrons_per_atom": 5.5, "centre_eV": -0.98, "lower_mark_eV": -1.7, "upper_mark_eV": -0.3}, "Zn 3d": {"electrons_per_atom": 10.0, "centre_eV": -7.65, "lower_mark_eV": -8.3, "upper_mark_eV": -7.1}}, "states_at_the_fermi_level_per_eV_per_atom": 0.45, "mean_states_per_eV_per_atom_in_ranges_from_the_fermi_level": {"−1.5 to 0 eV": 0.7, "−0.3 to 0 eV": 0.52, "0 to 0.3 eV": 0.52, "0 to 1.5 eV": 0.35}, "shares_at_the_fermi_level_percent": {"Pu 5f": 49, "Pu 6d": 17, "Zn 3d": 1, "the rest": 33}, "states_at_the_fermi_level_per_eV_per_atom_of_its_element": {"Pu 6d": 0.62, "Pu 5f": 1.84, "Zn 3d": 0.007}}, "structure": {"origin_choice": 2, "cell": {"a": 8.742, "c": 20.95}, "sites": [["Pu", "4a", 0, 0.75, 0.125], ["Pu", "8e", 0, 0.25, 0.2528], ["Zn", "8c", 0, 0, 0], ["Zn", "16h", 0, 0.0274, 0.3762], ["Zn", "16h", 0, 0.0973, 0.7381], ["Zn", "16h", 0, 0.1016, 0.1172], ["Zn", "32i", 0.2327, 0.008, 0.1889]], "relaxed_in": "r²SCAN", "starting_structure": "a measured one from the Crystallography Open Database"}, "ground_state": {"method": "r²SCAN", "program": "our DFT code", "energy_above_hull_meV_per_atom": 0, "magnetic_order": "antiferromagnetic"}, "notes_on_the_results": {"notes": ["Within 1.5 eV of the Fermi level the density of states, per eV and atom and averaged over about 0.1 eV, is highest (0.99) at −1.45 eV. It stays above half of that from −1.73 to −0.12 eV, which reaches beyond those 1.5 eV. Within 1.5 eV of the Fermi level it is lowest (0.18) at +0.95 eV."]}, "run_times": {"this_property": ["Our DFT code, r²SCAN single point with density of states (100 atoms, 48 k-points, 256-point k-mesh for the density of states, spin-polarised): 46 min on 32 vCPUs (Intel Xeon)."]}}